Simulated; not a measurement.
{"material": "amorphous Hf₀.₇Ta₀.₃O₁.₃₁N₀.₅₆ on monolayer MoS₂", "family": "amorphous insulators on monolayer channels", "design": {"channel": "MoS2", "host": "Hf", "guest": "Ta", "share": 0.3, "nitrogen": 0.3}, "what": "one cell of amorphous Hf₀.₇Ta₀.₃O₁.₃₁N₀.₅₆", "formula": "Hf26Ta11N21O48", "method": "Quenched from the melt with the learned potential PET-MAD, which also gave the vibrations, and relaxed with its cell in r²SCAN (our DFT code). The gap with vibrations is from one snapshot, so its difference from the gap at rest is noisy. A gap is at Γ. It passes over one filled level for every 20 anions, and up to as many empty ones that are spread over fewer than ten atoms. The optical permittivity is from r²SCAN in VASP.", "check_against_measurements": {"summary": "This method failed its check, against 20 barriers for holes by photoemission on MoS₂ and WS₂ of one or more layers. A change of insulator was 1.31 eV off (root mean square), where 0.5 was allowed and predicting no change gives 1.28. The values were 1.0 eV off, and the worst, one each of TiO₂ and ZnO, 2.5 eV. Three changes of channel on silica were 0.95 eV off, against 0.57. Six conduction edges by internal photoemission were from 0.4 eV too low to 1.4 eV too high. These figures are from before hydrogen was tethered to the anions in the melt. The channel's gap, which the barrier for electrons subtracts, is unchecked, as are the density, the permittivity and the bonds.", "properties": {}}, "caveats": ["By our own rule, a cell is partly crystallised if its cations' strongest Bragg peak is over half a perfect crystal's. Glassy ones have 0.15 to 0.4 of it, and some lie between.", "The hybrid's gaps of these glasses can miss those of real films by about 2 eV either way. Silica's is 9.9 eV against a measured 8.9 (Afanas'ev and Stesmans, 2000)."], "quench_ps": 14.4, "partly_crystallised": false, "density_g_cm3": 9.227, "optical_permittivity_zz": 5.117, "gap_ev": {"r2scan": 2.958, "hse06": 3.796, "dielectric_dependent_pbe0": 4.116, "dielectric_dependent_pbe0_with_vibrations": 4.004}, "cations": {"Hf": {"anions_around": 6.423, "median_bond_angstrom": 2.142}, "Ta": {"anions_around": 5.636, "median_bond_angstrom": 2.012}}, "largest_force_left_ev_angstrom": 0.038, "structure_from_learned_potential": {"lattice_angstrom": [[11.094, 0.0, 0.0], [0.0, 11.094, 0.0], [0.0, 0.0, 11.094]], "sites_fractional": [["Hf", 0.5093, 0.0889, 0.0439], ["O", 0.3426, 0.6383, 0.6403], ["O", 0.8739, 0.3116, 0.3839], ["Hf", 0.2282, 0.3378, 0.7272], ["O", 0.1054, 0.3124, 0.4287], ["O", 0.2719, 0.3875, 0.5574], ["N", 0.4969, 0.0732, 0.2489], ["Ta", 0.5595, 0.9708, 0.3701], ["O", 0.1092, 0.9973, 0.2], ["O", 0.8003, 0.9071, 0.084], ["O", 0.9695, 0.8246, 0.189], ["O", 0.6671, 0.0586, 0.4712], ["O", 0.6097, 0.4827, 0.5488], ["N", 0.7664, 0.9437, 0.7131], ["Ta", 0.9679, 0.9753, 0.079], ["Hf", 0.9871, 0.1835, 0.5009], ["Ta", 0.6156, 0.7055, 0.4334], ["O", 0.8087, 0.4156, 0.631], ["Hf", 0.2047, 0.0423, 0.6197], ["Hf", 0.1231, 0.4932, 0.4868], ["N", 0.4403, 0.6092, 0.9163], ["Hf", 0.309, 0.7556, 0.4818], ["Hf", 0.7205, 0.9353, 0.9144], ["O", 0.9333, 0.7606, 0.6686], ["O", 0.9386, 0.1006, 0.329], ["O", 0.1759, 0.5991, 0.1615], ["O", 0.1335, 0.6981, 0.8151], ["Hf", 0.9404, 0.3785, 0.7413], ["N", 0.3182, 0.0923, 0.0833], ["O", 0.6866, 0.6069, 0.7693], ["N", 0.3464, 0.8131, 0.8643], ["O", 0.2613, 0.4776, 0.8401], ["Hf", 0.7496, 0.2466, 0.9786], ["Hf", 0.4221, 0.4319, 0.9384], ["N", 0.6532, 0.1063, 0.9044], ["Ta", 0.2994, 0.6497, 0.8071], ["O", 0.4448, 0.2469, 0.9469], ["N", 0.9512, 0.5355, 0.4431], ["N", 0.4956, 0.4387, 0.1473], ["Ta", 0.7053, 0.0845, 0.6374], ["Hf", 0.155, 0.7714, 0.1595], ["O", 0.8734, 0.1318, 0.101], ["Hf", 0.638, 0.4295, 0.7251], ["Hf", 0.7883, 0.5995, 0.9277], ["Hf", 0.5186, 0.2852, 0.2586], ["Ta", 0.3277, 0.513, 0.1972], ["O", 0.8139, 0.3579, 0.1322], ["Hf", 0.0145, 0.8303, 0.8175], ["N", 0.076, 0.2158, 0.6776], ["N", 0.7642, 0.6661, 0.5398], ["Ta", 0.913, 0.2513, 0.2264], ["Hf", 0.4804, 0.1914, 0.775], ["Hf", 0.4604, 0.8908, 0.732], ["O", 0.0865, 0.4573, 0.6639], ["Hf", 0.0327, 0.9426, 0.3616], ["O", 0.4063, 0.6573, 0.1765], ["N", 0.453, 0.6419, 0.4305], ["O", 0.5648, 0.9145, 0.0318], ["O", 0.6023, 0.8189, 0.8259], ["O", 0.6769, 0.4152, 0.9213], ["N", 0.5793, 0.8078, 0.5862], ["O", 0.6431, 0.6765, 0.0739], ["N", 0.1297, 0.9804, 0.7832], ["N", 0.7178, 0.603, 0.3148], ["N", 0.8974, 0.2391, 0.8602], ["O", 0.1329, 0.6798, 0.5094], ["N", 0.3087, 0.8565, 0.107], ["N", 0.6487, 0.836, 0.3119], ["O", 0.2769, 0.415, 0.0557], ["Ta", 0.0369, 0.1383, 0.838], ["N", 0.4502, 0.3116, 0.4323], ["O", 0.623, 0.2162, 0.1164], ["Ta", 0.9376, 0.6958, 0.5095], ["O", 0.8431, 0.1755, 0.5995], ["O", 0.9075, 0.8146, 0.3955], ["O", 0.4075, 0.8934, 0.3878], ["O", 0.409, 0.0314, 0.8609], ["O", 0.313, 0.8893, 0.609], ["O", 0.9178, 0.5052, 0.86], ["O", 0.0952, 0.0912, 0.0035], ["O", 0.92, 0.9895, 0.9053], ["O", 0.1917, 0.8309, 0.3363], ["O", 0.2724, 0.4964, 0.3641], ["O", 0.1662, 0.2591, 0.8893], ["Hf", 0.465, 0.7543, 0.0286], ["Hf", 0.6785, 0.4944, 0.1706], ["O", 0.5282, 0.048, 0.6634], ["N", 0.457, 0.3866, 0.7411], ["O", 0.664, 0.3773, 0.3165], ["N", 0.0528, 0.0112, 0.5246], ["Hf", 0.4324, 0.4754, 0.5219], ["O", 0.8386, 0.7661, 0.8811], ["Hf", 0.2578, 0.96, 0.952], ["Hf", 0.2109, 0.2407, 0.0712], ["Ta", 0.7191, 0.7689, 0.6848], ["Hf", 0.7746, 0.4645, 0.4476], ["N", 0.26, 0.0979, 0.4143], ["O", 0.842, 0.5986, 0.1038], ["O", 0.0671, 0.2826, 0.1771], ["O", 0.0862, 0.8528, 0.9975], ["Hf", 0.783, 0.7496, 0.1939], ["O", 0.6473, 0.2432, 0.7057], ["O", 0.3146, 0.2875, 0.2367], ["Ta", 0.2815, 0.2657, 0.4054], ["Hf", 0.3068, 0.9962, 0.2496], ["O", 0.3177, 0.1793, 0.6854]]}, "structure_after_r2scan": {"lattice_angstrom": [[11.253, -0.088, -0.111], [-0.088, 11.113, 0.035], [-0.111, 0.035, 11.073]], "sites_fractional": [["Hf", 0.5106, 0.0902, 0.0353], ["O", 0.3661, 0.6949, 0.6837], ["O", 0.876, 0.3116, 0.3844], ["Hf", 0.2209, 0.339, 0.7168], ["O", 0.1055, 0.3031, 0.4312], ["O", 0.2745, 0.3983, 0.5486], ["N", 0.4988, 0.0712, 0.244], ["Ta", 0.5551, 0.9644, 0.3667], ["O", 0.1099, 0.0075, 0.2018], ["O", 0.8004, 0.9034, 0.0824], ["O", 0.9711, 0.8313, 0.1901], ["O", 0.6613, 0.0542, 0.4699], ["O", 0.6249, 0.4753, 0.5442], ["N", 0.7625, 0.9328, 0.7098], ["Ta", 0.9681, 0.9765, 0.0783], ["Hf", 0.9788, 0.1812, 0.5009], ["Ta", 0.6095, 0.6928, 0.4336], ["O", 0.8182, 0.4105, 0.6304], ["Hf", 0.2002, 0.0457, 0.6152], ["Hf", 0.1233, 0.4912, 0.4705], ["N", 0.4095, 0.6065, 0.9679], ["Hf", 0.3251, 0.7574, 0.4929], ["Hf", 0.7175, 0.9313, 0.9153], ["O", 0.987, 0.7618, 0.6531], ["O", 0.9382, 0.1019, 0.3262], ["O", 0.1886, 0.6149, 0.1273], ["O", 0.132, 0.6986, 0.8406], ["Hf", 0.9484, 0.3819, 0.7429], ["N", 0.3217, 0.0981, 0.0665], ["O", 0.682, 0.6039, 0.772], ["N", 0.3499, 0.8175, 0.8909], ["O", 0.274, 0.4775, 0.8251], ["Hf", 0.7554, 0.2436, 0.9801], ["Hf", 0.4224, 0.4291, 0.9331], ["N", 0.6607, 0.1015, 0.9023], ["Ta", 0.2928, 0.6597, 0.8334], ["O", 0.4598, 0.2488, 0.9306], ["N", 0.9514, 0.5472, 0.4433], ["N", 0.4929, 0.4362, 0.1482], ["Ta", 0.6994, 0.0773, 0.6369], ["Hf", 0.1573, 0.7809, 0.1653], ["O", 0.8726, 0.1329, 0.1], ["Hf", 0.6519, 0.4242, 0.7247], ["Hf", 0.796, 0.5964, 0.9235], ["Hf", 0.519, 0.2809, 0.2564], ["Ta", 0.3292, 0.5259, 0.1789], ["O", 0.8153, 0.3589, 0.1336], ["Hf", 0.015, 0.8312, 0.8175], ["N", 0.0709, 0.2178, 0.6756], ["N", 0.7596, 0.6736, 0.5499], ["Ta", 0.9158, 0.252, 0.2249], ["Hf", 0.4771, 0.1896, 0.7607], ["Hf", 0.4427, 0.8823, 0.7388], ["O", 0.0876, 0.4548, 0.6528], ["Hf", 0.0327, 0.9425, 0.3615], ["O", 0.411, 0.6689, 0.2104], ["N", 0.4513, 0.6251, 0.4504], ["O", 0.565, 0.9175, 0.032], ["O", 0.5927, 0.8157, 0.8272], ["O", 0.6887, 0.4152, 0.9185], ["N", 0.5655, 0.8067, 0.5771], ["O", 0.634, 0.6802, 0.0905], ["N", 0.1277, 0.9835, 0.786], ["N", 0.7172, 0.5991, 0.3207], ["N", 0.8985, 0.2417, 0.8588], ["O", 0.1849, 0.6532, 0.5025], ["N", 0.3076, 0.8701, 0.1226], ["N", 0.6386, 0.8269, 0.3127], ["O", 0.2821, 0.4007, 0.0495], ["Ta", 0.0338, 0.1376, 0.8352], ["N", 0.4489, 0.3062, 0.4286], ["O", 0.6208, 0.2189, 0.1104], ["Ta", 0.9197, 0.7019, 0.5111], ["O", 0.8384, 0.163, 0.5998], ["O", 0.8975, 0.8186, 0.3896], ["O", 0.4013, 0.8969, 0.383], ["O", 0.4024, 0.0329, 0.8509], ["O", 0.3073, 0.9028, 0.6097], ["O", 0.9253, 0.5114, 0.858], ["O", 0.0877, 0.0978, 0.0041], ["O", 0.9182, 0.9876, 0.903], ["O", 0.1797, 0.8313, 0.3454], ["O", 0.2536, 0.4697, 0.3215], ["O", 0.1664, 0.2592, 0.882], ["Hf", 0.4607, 0.7623, 0.0567], ["Hf", 0.6746, 0.4965, 0.1705], ["O", 0.5276, 0.0379, 0.6673], ["N", 0.4706, 0.3949, 0.7284], ["O", 0.6647, 0.3718, 0.313], ["N", 0.0456, 0.0123, 0.5255], ["Hf", 0.4472, 0.4542, 0.5347], ["O", 0.8429, 0.7625, 0.8709], ["Hf", 0.255, 0.9645, 0.953], ["Hf", 0.2045, 0.2383, 0.0684], ["Ta", 0.6927, 0.7715, 0.6863], ["Hf", 0.7806, 0.4572, 0.4445], ["N", 0.2591, 0.0968, 0.4267], ["O", 0.8327, 0.605, 0.1039], ["O", 0.0653, 0.2889, 0.1745], ["O", 0.0863, 0.8618, 0.0028], ["Hf", 0.7807, 0.7534, 0.2009], ["O", 0.6443, 0.238, 0.6969], ["O", 0.3101, 0.241, 0.2365], ["Ta", 0.278, 0.263, 0.4027], ["Hf", 0.3076, 0.018, 0.2491], ["O", 0.3149, 0.1883, 0.6741]]}, "run_times": ["r²SCAN and HSE06 on the channel in our DFT code, 2 runs (3 to 12 atoms): 8 to 30 s each on 16 vCPUs (AMD EPYC, Intel Xeon).", "melt, quench and vibrations of the glass with PET-MAD, 6 runs (106 atoms): 1,118 to 2,559 s each on 4 vCPUs (AMD EPYC, Intel Xeon).", "r²SCAN relaxation of the glass in our DFT code, 6 runs (106 atoms): 169 to 480 s each on 16 vCPUs (AMD EPYC).", "levels of the glass in our DFT code, once with HSE06 and twice with dielectric-dependent PBE0, 6 runs (106 atoms): 411 to 628 s each on 16 vCPUs (AMD EPYC).", "melt and quench of the film with PET-MAD, 16 runs (126 atoms): 1,849 to 2,715 s each on 4 vCPUs (AMD EPYC).", "relaxation of the sheet on the film with PET-MAD and D3, 16 runs (162 atoms): 341 to 681 s each on 4 vCPUs (AMD EPYC, Intel Xeon).", "r²SCAN+rVV10 relaxation of the stack in our DFT code, 16 runs (162 atoms): 91 to 191 s each on 16 vCPUs (AMD EPYC)."]}